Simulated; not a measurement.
{"material": "amorphous Ba₀.₆Zr₀.₄O₁.₄ on GaN", "family": "amorphous insulators on GaN and silicon carbide", "design": {"channel": "GaN", "host": "Ba", "guest": "Zr", "share": 0.4, "nitrogen": 0}, "what": "one periodic stack of amorphous Ba₀.₆Zr₀.₄O₁.₄ and GaN(0001), with two interfaces", "formula": "Ba24Ga120Zr16H18N120O65", "method": "Quenched from the melt with the learned potential PET-MAD, and partly relaxed in r²SCAN with the channel's inner planes held. The barriers use this stack's line-up, HSE06 edges for the channel, and dielectric-dependent PBE0 edges for the vibrating glass. The channel is two mirrored halves, whose backs are capped with hydrogen and face each other across a gap.", "check_against_measurements": {"summary": "Barriers for holes were compared with 18 photoemission values from three groups, mostly of simple oxides on GaN. A change of insulator within one group's values was 0.63 eV off, against 1.03 eV for predicting no change, but among the metal oxides alone it was hardly better than predicting no change. Barriers for electrons failed the same check (1.6 eV off, no better than no change), and oxynitrides, the interface's own dipole and the other properties are unchecked.", "properties": {"barrier for holes": {"bar": "missed, with an error in a change of 0.63 eV, where 0.5 was allowed and predicting no change gives 1.03", "least_change_taken_as_resolved": "0.65 eV"}}, "failed": {"barrier for electrons": "an error in a change of 1.63 eV, against a bar of 0.50 and 1.60 for predicting no change"}}, "known_limit": "Against 12 measured cases on GaN and SiC, ten of this method's conduction edges were within about 0.8 eV, as often high as low. MgO's was about 3 eV too low, and that of an oxide of Al and Ti 1.5 eV too high. So a change in the barrier for electrons between insulators was no better than predicting none.", "caveats": ["By our own rule, a cell is partly crystallised if its cations' strongest Bragg peak is over half a perfect crystal's. Glassy ones have 0.15 to 0.4 of it, and some lie between.", "The hybrid's gaps of these glasses can miss those of real films by about 2 eV either way. Silica's is 9.9 eV against a measured 8.9 (Afanas'ev and Stesmans, 2000), and MgO's barriers on GaN are 2.3 eV for holes and 0.1 for electrons, against a measured 1.2 and 2.8 (Supardan and colleagues, 2019)."], "quench_ps": 13.8, "partly_crystallised": false, "strongest_bragg_peak_of_the_cations": 0.263, "barriers_ev": {"electrons": 2.073, "holes": -0.056}, "r2scan_gap_at_one_k_point_ev": 1.336, "largest_force_left_ev_angstrom": 0.409, "structure_from_learned_potential": {"lattice_angstrom": [[9.567, 5.524, 0.0], [-9.567, 5.524, 0.0], [0.0, 0.0, 50.116]], "sites_fractional": [["Ga", 0.0021, 0.5055, 0.5622], ["Ga", 0.1671, 0.834, 0.5604], ["Ga", 0.003, 0.002, 0.5596], ["Ga", 0.1706, 0.335, 0.5624], ["Ga", 0.3298, 0.6647, 0.5631], ["Ga", 0.3362, 0.172, 0.5607], ["Ga", 0.4995, 0.5001, 0.5612], ["Ga", 0.6644, 0.8325, 0.5519], ["Ga", 0.504, 0.9985, 0.5616], ["Ga", 0.6677, 0.3345, 0.5589], ["Ga", 0.837, 0.6688, 0.5603], ["Ga", 0.8346, 0.1687, 0.5509], ["N", 0.1675, 0.6674, 0.5474], ["N", 0.3377, 0.0027, 0.5485], ["N", 0.1673, 0.1694, 0.5473], ["N", 0.3345, 0.5012, 0.548], ["N", 0.4961, 0.8298, 0.5468], ["N", 0.5027, 0.3367, 0.5467], ["N", 0.6682, 0.6667, 0.5473], ["N", 0.8328, 0.9999, 0.5456], ["N", 0.6664, 0.1668, 0.5463], ["N", 0.836, 0.5013, 0.5471], ["N", 0.9999, 0.8352, 0.5469], ["N", 0.0035, 0.3367, 0.5482], ["Ga", 0.1671, 0.667, 0.5087], ["Ga", 0.3333, 0.0005, 0.509], ["Ga", 0.1677, 0.168, 0.5085], ["Ga", 0.3339, 0.5008, 0.509], ["Ga", 0.4962, 0.8323, 0.5076], ["Ga", 0.4996, 0.3336, 0.5081], ["Ga", 0.6666, 0.6636, 0.5075], ["Ga", 0.835, 0.9995, 0.5059], ["Ga", 0.6636, 0.1665, 0.507], ["Ga", 0.8345, 0.5002, 0.5083], ["Ga", 0.0003, 0.8331, 0.5081], ["Ga", 0.0044, 0.3377, 0.5078], ["N", 0.0, 0.5, 0.4953], ["N", 0.1667, 0.8333, 0.4953], ["N", 0.0, 0.0, 0.4953], ["N", 0.1667, 0.3333, 0.4953], ["N", 0.3333, 0.6667, 0.4953], ["N", 0.3333, 0.1667, 0.4953], ["N", 0.5, 0.5, 0.4953], ["N", 0.6667, 0.8333, 0.4953], ["N", 0.5, 0.0, 0.4953], ["N", 0.6667, 0.3333, 0.4953], ["N", 0.8333, 0.6667, 0.4953], ["N", 0.8333, 0.1667, 0.4953], ["Ga", 0.0, 0.5, 0.4562], ["Ga", 0.1667, 0.8333, 0.4562], ["Ga", 0.0, 0.0, 0.4562], ["Ga", 0.1667, 0.3333, 0.4562], ["Ga", 0.3333, 0.6667, 0.4562], ["Ga", 0.3333, 0.1667, 0.4562], ["Ga", 0.5, 0.5, 0.4562], ["Ga", 0.6667, 0.8333, 0.4562], ["Ga", 0.5, 0.0, 0.4562], ["Ga", 0.6667, 0.3333, 0.4562], ["Ga", 0.8333, 0.6667, 0.4562], ["Ga", 0.8333, 0.1667, 0.4562], ["N", 0.1667, 0.6667, 0.4434], ["N", 0.3333, 1.0, 0.4434], ["N", 0.1667, 0.1667, 0.4434], ["N", 0.3333, 0.5, 0.4434], ["N", 0.5, 0.8333, 0.4434], ["N", 0.5, 0.3333, 0.4434], ["N", 0.6667, 0.6667, 0.4434], ["N", 0.8333, 1.0, 0.4434], ["N", 0.6667, 0.1667, 0.4434], ["N", 0.8333, 0.5, 0.4434], ["N", 0.0, 0.8333, 0.4434], ["N", 1.0, 0.3333, 0.4434], ["Ga", 0.1667, 0.6667, 0.4044], ["Ga", 0.3333, 1.0, 0.4044], ["Ga", 0.1667, 0.1667, 0.4044], ["Ga", 0.3333, 0.5, 0.4044], ["Ga", 0.5, 0.8333, 0.4044], ["Ga", 0.5, 0.3333, 0.4044], ["Ga", 0.6667, 0.6667, 0.4044], ["Ga", 0.8333, 1.0, 0.4044], ["Ga", 0.6667, 0.1667, 0.4044], ["Ga", 0.8333, 0.5, 0.4044], ["Ga", 0.0, 0.8333, 0.4044], ["Ga", 1.0, 0.3333, 0.4044], ["N", 0.0, 0.5, 0.3916], ["N", 0.1667, 0.8333, 0.3916], ["N", 0.0, 0.0, 0.3916], ["N", 0.1667, 0.3333, 0.3916], ["N", 0.3333, 0.6667, 0.3916], ["N", 0.3333, 0.1667, 0.3916], ["N", 0.5, 0.5, 0.3916], ["N", 0.6667, 0.8333, 0.3916], ["N", 0.5, 0.0, 0.3916], ["N", 0.6667, 0.3333, 0.3916], ["N", 0.8333, 0.6667, 0.3916], ["N", 0.8333, 0.1667, 0.3916], ["Ga", 0.0, 0.5, 0.3526], ["Ga", 0.1667, 0.8333, 0.3526], ["Ga", 0.0, 0.0, 0.3526], ["Ga", 0.1667, 0.3333, 0.3526], ["Ga", 0.3333, 0.6667, 0.3526], ["Ga", 0.3333, 0.1667, 0.3526], ["Ga", 0.5, 0.5, 0.3526], ["Ga", 0.6667, 0.8333, 0.3526], ["Ga", 0.5, 0.0, 0.3526], ["Ga", 0.6667, 0.3333, 0.3526], ["Ga", 0.8333, 0.6667, 0.3526], ["Ga", 0.8333, 0.1667, 0.3526], ["N", 0.1667, 0.6667, 0.3398], ["N", 0.3333, 1.0, 0.3398], ["N", 0.1667, 0.1667, 0.3398], ["N", 0.3333, 0.5, 0.3398], ["N", 0.5, 0.8333, 0.3398], ["N", 0.5, 0.3333, 0.3398], ["N", 0.6667, 0.6667, 0.3398], ["N", 0.8333, 1.0, 0.3398], ["N", 0.6667, 0.1667, 0.3398], ["N", 0.8333, 0.5, 0.3398], ["N", 0.0, 0.8333, 0.3398], ["N", 1.0, 0.3333, 0.3398], ["H", 0.3333, 1.0, 0.3194], ["H", 0.1667, 0.1667, 0.3194], ["H", 0.3333, 0.5, 0.3194], ["H", 0.5, 0.8333, 0.3194], ["H", 0.6667, 0.6667, 0.3194], ["H", 0.6667, 0.1667, 0.3194], ["H", 0.8333, 0.5, 0.3194], ["H", 0.0, 0.8333, 0.3194], ["H", 1.0, 0.3333, 0.3194], ["Ga", 0.9967, 0.4967, 0.9978], ["Ga", 0.1583, 0.8231, 0.9997], ["Ga", 0.0015, 0.0004, 0.9982], ["Ga", 0.1718, 0.3324, 0.0003], ["Ga", 0.3344, 0.6643, 0.9962], ["Ga", 0.3296, 0.1599, 0.0009], ["Ga", 0.5152, 0.5006, 0.001], ["Ga", 0.67, 0.8413, 0.998], ["Ga", 0.4966, 0.9998, 0.9982], ["Ga", 0.6695, 0.356, 0.0028], ["Ga", 0.8166, 0.6518, 0.003], ["Ga", 0.8366, 0.1718, 0.0073], ["N", 0.1655, 0.66, 0.0116], ["N", 0.3279, 0.992, 0.0127], ["N", 0.1648, 0.1624, 0.0133], ["N", 0.3423, 0.5006, 0.0112], ["N", 0.5011, 0.8362, 0.011], ["N", 0.4928, 0.3262, 0.0144], ["N", 0.665, 0.6768, 0.0139], ["N", 0.8363, 0.0038, 0.0129], ["N", 0.6674, 0.1761, 0.0102], ["N", 0.8417, 0.5028, 0.0156], ["N", 0.9901, 0.8266, 0.0112], ["N", 0.0054, 0.3367, 0.0132], ["Ga", 0.167, 0.6656, 0.0507], ["Ga", 0.3324, 0.9985, 0.0516], ["Ga", 0.1662, 0.166, 0.0518], ["Ga", 0.335, 0.5012, 0.0509], ["Ga", 0.4996, 0.8327, 0.0505], ["Ga", 0.4979, 0.3323, 0.0529], ["Ga", 0.666, 0.6683, 0.0525], ["Ga", 0.8338, 0.9979, 0.0523], ["Ga", 0.6643, 0.167, 0.0521], ["Ga", 0.8358, 0.5007, 0.0534], ["Ga", 0.9994, 0.833, 0.0512], ["Ga", 0.0031, 0.3365, 0.0525], ["N", 0.0, 0.5, 0.0646], ["N", 0.1667, 0.8333, 0.0646], ["N", 0.0, 0.0, 0.0646], ["N", 0.1667, 0.3333, 0.0646], ["N", 0.3333, 0.6667, 0.0646], ["N", 0.3333, 0.1667, 0.0646], ["N", 0.5, 0.5, 0.0646], ["N", 0.6667, 0.8333, 0.0646], ["N", 0.5, 0.0, 0.0646], ["N", 0.6667, 0.3333, 0.0646], ["N", 0.8333, 0.6667, 0.0646], ["N", 0.8333, 0.1667, 0.0646], ["Ga", 0.0, 0.5, 0.1036], ["Ga", 0.1667, 0.8333, 0.1036], ["Ga", 0.0, 0.0, 0.1036], ["Ga", 0.1667, 0.3333, 0.1036], ["Ga", 0.3333, 0.6667, 0.1036], ["Ga", 0.3333, 0.1667, 0.1036], ["Ga", 0.5, 0.5, 0.1036], ["Ga", 0.6667, 0.8333, 0.1036], ["Ga", 0.5, 0.0, 0.1036], ["Ga", 0.6667, 0.3333, 0.1036], ["Ga", 0.8333, 0.6667, 0.1036], ["Ga", 0.8333, 0.1667, 0.1036], ["N", 0.1667, 0.6667, 0.1164], ["N", 0.3333, 1.0, 0.1164], ["N", 0.1667, 0.1667, 0.1164], ["N", 0.3333, 0.5, 0.1164], ["N", 0.5, 0.8333, 0.1164], ["N", 0.5, 0.3333, 0.1164], ["N", 0.6667, 0.6667, 0.1164], ["N", 0.8333, 1.0, 0.1164], ["N", 0.6667, 0.1667, 0.1164], ["N", 0.8333, 0.5, 0.1164], ["N", 0.0, 0.8333, 0.1164], ["N", 1.0, 0.3333, 0.1164], ["Ga", 0.1667, 0.6667, 0.1555], ["Ga", 0.3333, 1.0, 0.1555], ["Ga", 0.1667, 0.1667, 0.1555], ["Ga", 0.3333, 0.5, 0.1555], ["Ga", 0.5, 0.8333, 0.1555], ["Ga", 0.5, 0.3333, 0.1555], ["Ga", 0.6667, 0.6667, 0.1555], ["Ga", 0.8333, 1.0, 0.1555], ["Ga", 0.6667, 0.1667, 0.1555], ["Ga", 0.8333, 0.5, 0.1555], ["Ga", 0.0, 0.8333, 0.1555], ["Ga", 1.0, 0.3333, 0.1555], ["N", 0.0, 0.5, 0.1682], ["N", 0.1667, 0.8333, 0.1682], ["N", 0.0, 0.0, 0.1682], ["N", 0.1667, 0.3333, 0.1682], ["N", 0.3333, 0.6667, 0.1682], ["N", 0.3333, 0.1667, 0.1682], ["N", 0.5, 0.5, 0.1682], ["N", 0.6667, 0.8333, 0.1682], ["N", 0.5, 0.0, 0.1682], ["N", 0.6667, 0.3333, 0.1682], ["N", 0.8333, 0.6667, 0.1682], ["N", 0.8333, 0.1667, 0.1682], ["Ga", 0.0, 0.5, 0.2073], ["Ga", 0.1667, 0.8333, 0.2073], ["Ga", 0.0, 0.0, 0.2073], ["Ga", 0.1667, 0.3333, 0.2073], ["Ga", 0.3333, 0.6667, 0.2073], ["Ga", 0.3333, 0.1667, 0.2073], ["Ga", 0.5, 0.5, 0.2073], ["Ga", 0.6667, 0.8333, 0.2073], ["Ga", 0.5, 0.0, 0.2073], ["Ga", 0.6667, 0.3333, 0.2073], ["Ga", 0.8333, 0.6667, 0.2073], ["Ga", 0.8333, 0.1667, 0.2073], ["N", 0.1667, 0.6667, 0.2201], ["N", 0.3333, 1.0, 0.2201], ["N", 0.1667, 0.1667, 0.2201], ["N", 0.3333, 0.5, 0.2201], ["N", 0.5, 0.8333, 0.2201], ["N", 0.5, 0.3333, 0.2201], ["N", 0.6667, 0.6667, 0.2201], ["N", 0.8333, 1.0, 0.2201], ["N", 0.6667, 0.1667, 0.2201], ["N", 0.8333, 0.5, 0.2201], ["N", 0.0, 0.8333, 0.2201], ["N", 1.0, 0.3333, 0.2201], ["H", 0.3333, 1.0, 0.2404], ["H", 0.1667, 0.1667, 0.2404], ["H", 0.3333, 0.5, 0.2404], ["H", 0.5, 0.8333, 0.2404], ["H", 0.6667, 0.6667, 0.2404], ["H", 0.6667, 0.1667, 0.2404], ["H", 0.8333, 0.5, 0.2404], ["H", 0.0, 0.8333, 0.2404], ["H", 1.0, 0.3333, 0.2404], ["O", 0.6721, 0.3257, 0.5957], ["O", 0.6159, 0.3824, 0.9053], ["O", 0.3363, 0.3671, 0.9186], ["Zr", 0.331, 0.3395, 0.624], ["O", 0.8648, 0.3459, 0.8986], ["O", 0.8924, 0.5435, 0.7688], ["Ba", 0.7775, 0.0709, 0.6879], ["O", 0.2007, 0.1502, 0.7553], ["O", 0.3368, 0.8911, 0.836], ["Ba", 0.0844, 0.0465, 0.8732], ["Zr", 0.1896, 0.8813, 0.8109], ["Zr", 0.4796, 0.6402, 0.7849], ["O", 0.2904, 0.6362, 0.7848], ["O", 0.3275, 0.6542, 0.9605], ["Ba", 0.3659, 0.7975, 0.7333], ["O", 0.5098, 0.3697, 0.6441], ["O", 0.5932, 0.8353, 0.7055], ["O", 0.493, 0.0157, 0.9617], ["O", 0.1881, 0.1661, 0.6436], ["Ba", 0.0237, 0.8946, 0.7328], ["O", 0.1475, 0.6641, 0.6448], ["O", 0.5418, 0.9957, 0.5965], ["O", 0.9191, 0.6286, 0.888], ["O", 0.7444, 0.0746, 0.9175], ["O", 0.3555, 0.0279, 0.7248], ["Zr", 0.3055, 0.9609, 0.9429], ["Ba", 0.6916, 0.7757, 0.8611], ["O", 0.9377, 0.4559, 0.9632], ["Ba", 0.1257, 0.2017, 0.8011], ["O", 0.6936, 0.7027, 0.7769], ["O", 0.7721, 0.7124, 0.7201], ["O", 0.5151, 0.5003, 0.598], ["O", 0.4669, 0.3891, 0.7107], ["O", 0.1443, 0.8295, 0.5963], ["Zr", 0.0048, 0.6863, 0.6228], ["O", 0.2144, 0.8805, 0.7702], ["Ba", 0.5843, 0.9847, 0.8139], ["Zr", 0.2066, 0.1983, 0.9392], ["Ba", 0.3516, 0.0171, 0.6255], ["Ba", 0.6532, 0.4805, 0.7476], ["O", 0.6255, 0.9783, 0.8668], ["O", 0.2381, 0.054, 0.916], ["O", 0.009, 0.5116, 0.5989], ["O", 0.4634, 0.6001, 0.8825], ["O", 0.0841, 0.6621, 0.811], ["O", 0.6724, 0.5024, 0.9775], ["Zr", 0.6686, 0.4709, 0.6175], ["Zr", 0.345, 0.0943, 0.7612], ["O", 0.5854, 0.8904, 0.7669], ["O", 0.823, 0.5341, 0.6445], ["Ba", 0.7867, 0.2005, 0.6217], ["O", 0.5222, 0.7356, 0.822], ["O", 0.8248, 0.9878, 0.6444], ["O", 0.3498, 0.2652, 0.862], ["Ba", 0.9027, 0.6919, 0.9344], ["Zr", 0.8621, 0.0004, 0.9338], ["Ba", 0.2606, 0.3869, 0.7342], ["Zr", 0.7707, 0.4431, 0.8782], ["O", 0.3258, 0.6649, 0.599], ["O", 0.5759, 0.0574, 0.654], ["O", 0.6482, 0.507, 0.8563], ["Zr", 0.7966, 0.1583, 0.8765], ["O", 0.0275, 0.8937, 0.8253], ["Zr", 0.6845, 0.8182, 0.7396], ["O", 0.2991, 0.096, 0.804], ["Ba", 0.4314, 0.0529, 0.8759], ["O", 0.7059, 0.2588, 0.8542], ["O", 0.3479, 0.8767, 0.9126], ["O", 0.7604, 0.2839, 0.7095], ["O", 0.3313, 0.1518, 0.9643], ["O", 0.9695, 0.0117, 0.5942], ["Ba", 0.1276, 0.4695, 0.9305], ["O", 0.1291, 0.5627, 0.7335], ["O", 0.142, 0.8147, 0.9627], ["O", 0.3972, 0.4344, 0.7922], ["Ba", 0.7026, 0.2631, 0.9411], ["O", 0.1793, 0.3554, 0.5991], ["Zr", 0.162, 0.5049, 0.626], ["Ba", 0.5096, 0.3174, 0.819], ["O", 0.8278, 0.6487, 0.5969], ["O", 0.9336, 0.1409, 0.8546], ["Ba", 0.8439, 0.6479, 0.8098], ["Ba", 0.5281, 0.8191, 0.6308], ["Zr", 0.4636, 0.4215, 0.8866], ["O", 0.0377, 0.1601, 0.916], ["O", 0.3308, 0.5033, 0.6443], ["Ba", 0.9651, 0.4965, 0.6876], ["O", 0.0199, 0.3492, 0.7792], ["O", 0.162, 0.317, 0.9645], ["O", 0.0079, 0.3642, 0.6494], ["O", 0.5488, 0.2154, 0.7718], ["Ba", 0.5136, 0.2048, 0.6894], ["Ba", 0.5081, 0.7865, 0.9255], ["Ba", 0.7748, 0.2011, 0.7546], ["O", 0.0184, 0.8467, 0.6446], ["Ba", 0.568, 0.5931, 0.6836], ["O", 0.8357, 0.8582, 0.9084], ["Ba", 0.2743, 0.6348, 0.8394], ["Zr", 0.0775, 0.5481, 0.7728], ["O", 0.4734, 0.6224, 0.7432], ["Zr", 0.0016, 0.0068, 0.6323], ["O", 0.7108, 0.8689, 0.9623], ["O", 0.0139, 0.0145, 0.9615], ["O", 0.8615, 0.006, 0.736], ["O", 0.3385, 0.199, 0.5964]]}, "structure_after_r2scan": {"lattice_angstrom": [[9.567, 5.524, 0.0], [-9.567, 5.524, 0.0], [0.0, 0.0, 50.116]], "sites_fractional": [["Ga", 0.0023, 0.5067, 0.5623], ["Ga", 0.1667, 0.8346, 0.5607], ["Ga", 0.0032, 0.0023, 0.5598], ["Ga", 0.1703, 0.3355, 0.5627], ["Ga", 0.3301, 0.6658, 0.5631], ["Ga", 0.3358, 0.1728, 0.5611], ["Ga", 0.4992, 0.5005, 0.5615], ["Ga", 0.6646, 0.8335, 0.5528], ["Ga", 0.505, 0.9995, 0.5617], ["Ga", 0.6675, 0.3356, 0.5592], ["Ga", 0.8367, 0.6696, 0.5607], ["Ga", 0.8344, 0.1687, 0.552], ["N", 0.1675, 0.6684, 0.5474], ["N", 0.3378, 0.0036, 0.5487], ["N", 0.1673, 0.1701, 0.5474], ["N", 0.3343, 0.5016, 0.5481], ["N", 0.4966, 0.8307, 0.5467], ["N", 0.5024, 0.3373, 0.5468], ["N", 0.668, 0.6674, 0.5474], ["N", 0.8331, 0.0005, 0.5456], ["N", 0.6671, 0.1685, 0.5462], ["N", 0.8359, 0.5024, 0.5472], ["N", 0.9997, 0.8356, 0.5469], ["N", 0.0032, 0.3373, 0.5483], ["Ga", 0.1671, 0.6672, 0.5089], ["Ga", 0.3334, 0.0007, 0.5093], ["Ga", 0.1677, 0.1682, 0.5087], ["Ga", 0.3338, 0.5007, 0.5093], ["Ga", 0.4964, 0.8323, 0.5078], ["Ga", 0.4996, 0.3337, 0.5084], ["Ga", 0.6666, 0.6639, 0.5078], ["Ga", 0.8349, 0.9997, 0.5063], ["Ga", 0.6641, 0.1668, 0.5073], ["Ga", 0.8345, 0.5005, 0.5086], ["Ga", 0.0003, 0.8331, 0.5084], ["Ga", 0.0041, 0.3375, 0.5082], ["N", 0.0, 0.5, 0.4953], ["N", 0.1667, 0.8333, 0.4953], ["N", 0.0, 0.0, 0.4953], ["N", 0.1667, 0.3333, 0.4953], ["N", 0.3333, 0.6667, 0.4953], ["N", 0.3333, 0.1667, 0.4953], ["N", 0.5, 0.5, 0.4953], ["N", 0.6667, 0.8333, 0.4953], ["N", 0.5, 0.0, 0.4953], ["N", 0.6667, 0.3333, 0.4953], ["N", 0.8333, 0.6667, 0.4953], ["N", 0.8333, 0.1667, 0.4953], ["Ga", 0.0, 0.5, 0.4562], ["Ga", 0.1667, 0.8333, 0.4562], ["Ga", 0.0, 0.0, 0.4562], ["Ga", 0.1667, 0.3333, 0.4562], ["Ga", 0.3333, 0.6667, 0.4562], ["Ga", 0.3333, 0.1667, 0.4562], ["Ga", 0.5, 0.5, 0.4562], ["Ga", 0.6667, 0.8333, 0.4562], ["Ga", 0.5, 0.0, 0.4562], ["Ga", 0.6667, 0.3333, 0.4562], ["Ga", 0.8333, 0.6667, 0.4562], ["Ga", 0.8333, 0.1667, 0.4562], ["N", 0.1667, 0.6667, 0.4434], ["N", 0.3333, 1.0, 0.4434], ["N", 0.1667, 0.1667, 0.4434], ["N", 0.3333, 0.5, 0.4434], ["N", 0.5, 0.8333, 0.4434], ["N", 0.5, 0.3333, 0.4434], ["N", 0.6667, 0.6667, 0.4434], ["N", 0.8333, 1.0, 0.4434], ["N", 0.6667, 0.1667, 0.4434], ["N", 0.8333, 0.5, 0.4434], ["N", 0.0, 0.8333, 0.4434], ["N", 1.0, 0.3333, 0.4434], ["Ga", 0.1667, 0.6667, 0.4044], ["Ga", 0.3333, 1.0, 0.4044], ["Ga", 0.1667, 0.1667, 0.4044], ["Ga", 0.3333, 0.5, 0.4044], ["Ga", 0.5, 0.8333, 0.4044], ["Ga", 0.5, 0.3333, 0.4044], ["Ga", 0.6667, 0.6667, 0.4044], ["Ga", 0.8333, 1.0, 0.4044], ["Ga", 0.6667, 0.1667, 0.4044], ["Ga", 0.8333, 0.5, 0.4044], ["Ga", 0.0, 0.8333, 0.4044], ["Ga", 1.0, 0.3333, 0.4044], ["N", 0.0, 0.5, 0.3916], ["N", 0.1667, 0.8333, 0.3916], ["N", 0.0, 0.0, 0.3916], ["N", 0.1667, 0.3333, 0.3916], ["N", 0.3333, 0.6667, 0.3916], ["N", 0.3333, 0.1667, 0.3916], ["N", 0.5, 0.5, 0.3916], ["N", 0.6667, 0.8333, 0.3916], ["N", 0.5, 0.0, 0.3916], ["N", 0.6667, 0.3333, 0.3916], ["N", 0.8333, 0.6667, 0.3916], ["N", 0.8333, 0.1667, 0.3916], ["Ga", 0.0, 0.5, 0.3526], ["Ga", 0.1667, 0.8333, 0.3526], ["Ga", 0.0, 0.0, 0.3526], ["Ga", 0.1667, 0.3333, 0.3526], ["Ga", 0.3333, 0.6667, 0.3526], ["Ga", 0.3333, 0.1667, 0.3526], ["Ga", 0.5, 0.5, 0.3526], ["Ga", 0.6667, 0.8333, 0.3526], ["Ga", 0.5, 0.0, 0.3526], ["Ga", 0.6667, 0.3333, 0.3526], ["Ga", 0.8333, 0.6667, 0.3526], ["Ga", 0.8333, 0.1667, 0.3526], ["N", 0.1667, 0.6667, 0.3398], ["N", 0.3333, 1.0, 0.3398], ["N", 0.1667, 0.1667, 0.3398], ["N", 0.3333, 0.5, 0.3398], ["N", 0.5, 0.8333, 0.3398], ["N", 0.5, 0.3333, 0.3398], ["N", 0.6667, 0.6667, 0.3398], ["N", 0.8333, 1.0, 0.3398], ["N", 0.6667, 0.1667, 0.3398], ["N", 0.8333, 0.5, 0.3398], ["N", 0.0, 0.8333, 0.3398], ["N", 1.0, 0.3333, 0.3398], ["H", 0.3333, 1.0, 0.3194], ["H", 0.1667, 0.1667, 0.3194], ["H", 0.3333, 0.5, 0.3194], ["H", 0.5, 0.8333, 0.3194], ["H", 0.6667, 0.6667, 0.3194], ["H", 0.6667, 0.1667, 0.3194], ["H", 0.8333, 0.5, 0.3194], ["H", 0.0, 0.8333, 0.3194], ["H", 1.0, 0.3333, 0.3194], ["Ga", 0.9967, 0.4958, 0.9976], ["Ga", 0.1573, 0.8219, 0.9997], ["Ga", 0.0015, 0.9999, 0.9983], ["Ga", 0.1717, 0.3313, 0.9997], ["Ga", 0.334, 0.6633, 0.9959], ["Ga", 0.3296, 0.1593, 0.0007], ["Ga", 0.5148, 0.5003, 0.0006], ["Ga", 0.6692, 0.8389, 0.9979], ["Ga", 0.4955, 0.998, 0.998], ["Ga", 0.6699, 0.3562, 0.0022], ["Ga", 0.8167, 0.6517, 0.0024], ["Ga", 0.8369, 0.1715, 0.0068], ["N", 0.1655, 0.6595, 0.0117], ["N", 0.3275, 0.9912, 0.0127], ["N", 0.1654, 0.1622, 0.0134], ["N", 0.3419, 0.4997, 0.0112], ["N", 0.5011, 0.8352, 0.0111], ["N", 0.4934, 0.3263, 0.0142], ["N", 0.6647, 0.6748, 0.014], ["N", 0.8357, 0.0032, 0.0128], ["N", 0.667, 0.1753, 0.0101], ["N", 0.8416, 0.5025, 0.0155], ["N", 0.99, 0.8262, 0.0114], ["N", 0.0059, 0.336, 0.0131], ["Ga", 0.1669, 0.6654, 0.0506], ["Ga", 0.3322, 0.9984, 0.0514], ["Ga", 0.1664, 0.1662, 0.0516], ["Ga", 0.3351, 0.501, 0.0506], ["Ga", 0.4995, 0.8325, 0.0503], ["Ga", 0.4979, 0.3323, 0.0526], ["Ga", 0.6659, 0.6681, 0.0524], ["Ga", 0.8337, 0.998, 0.052], ["Ga", 0.6642, 0.1671, 0.0517], ["Ga", 0.8358, 0.5009, 0.0532], ["Ga", 0.9991, 0.8327, 0.0511], ["Ga", 0.0032, 0.3364, 0.0522], ["N", 0.0, 0.5, 0.0646], ["N", 0.1667, 0.8333, 0.0646], ["N", 0.0, 0.0, 0.0646], ["N", 0.1667, 0.3333, 0.0646], ["N", 0.3333, 0.6667, 0.0646], ["N", 0.3333, 0.1667, 0.0646], ["N", 0.5, 0.5, 0.0646], ["N", 0.6667, 0.8333, 0.0646], ["N", 0.5, 0.0, 0.0646], ["N", 0.6667, 0.3333, 0.0646], ["N", 0.8333, 0.6667, 0.0646], ["N", 0.8333, 0.1667, 0.0646], ["Ga", 0.0, 0.5, 0.1036], ["Ga", 0.1667, 0.8333, 0.1036], ["Ga", 0.0, 0.0, 0.1036], ["Ga", 0.1667, 0.3333, 0.1036], ["Ga", 0.3333, 0.6667, 0.1036], ["Ga", 0.3333, 0.1667, 0.1036], ["Ga", 0.5, 0.5, 0.1036], ["Ga", 0.6667, 0.8333, 0.1036], ["Ga", 0.5, 0.0, 0.1036], ["Ga", 0.6667, 0.3333, 0.1036], ["Ga", 0.8333, 0.6667, 0.1036], ["Ga", 0.8333, 0.1667, 0.1036], ["N", 0.1667, 0.6667, 0.1164], ["N", 0.3333, 1.0, 0.1164], ["N", 0.1667, 0.1667, 0.1164], ["N", 0.3333, 0.5, 0.1164], ["N", 0.5, 0.8333, 0.1164], ["N", 0.5, 0.3333, 0.1164], ["N", 0.6667, 0.6667, 0.1164], ["N", 0.8333, 1.0, 0.1164], ["N", 0.6667, 0.1667, 0.1164], ["N", 0.8333, 0.5, 0.1164], ["N", 0.0, 0.8333, 0.1164], ["N", 1.0, 0.3333, 0.1164], ["Ga", 0.1667, 0.6667, 0.1555], ["Ga", 0.3333, 1.0, 0.1555], ["Ga", 0.1667, 0.1667, 0.1555], ["Ga", 0.3333, 0.5, 0.1555], ["Ga", 0.5, 0.8333, 0.1555], ["Ga", 0.5, 0.3333, 0.1555], ["Ga", 0.6667, 0.6667, 0.1555], ["Ga", 0.8333, 1.0, 0.1555], ["Ga", 0.6667, 0.1667, 0.1555], ["Ga", 0.8333, 0.5, 0.1555], ["Ga", 0.0, 0.8333, 0.1555], ["Ga", 1.0, 0.3333, 0.1555], ["N", 0.0, 0.5, 0.1682], ["N", 0.1667, 0.8333, 0.1682], ["N", 0.0, 0.0, 0.1682], ["N", 0.1667, 0.3333, 0.1682], ["N", 0.3333, 0.6667, 0.1682], ["N", 0.3333, 0.1667, 0.1682], ["N", 0.5, 0.5, 0.1682], ["N", 0.6667, 0.8333, 0.1682], ["N", 0.5, 0.0, 0.1682], ["N", 0.6667, 0.3333, 0.1682], ["N", 0.8333, 0.6667, 0.1682], ["N", 0.8333, 0.1667, 0.1682], ["Ga", 0.0, 0.5, 0.2073], ["Ga", 0.1667, 0.8333, 0.2073], ["Ga", 0.0, 0.0, 0.2073], ["Ga", 0.1667, 0.3333, 0.2073], ["Ga", 0.3333, 0.6667, 0.2073], ["Ga", 0.3333, 0.1667, 0.2073], ["Ga", 0.5, 0.5, 0.2073], ["Ga", 0.6667, 0.8333, 0.2073], ["Ga", 0.5, 0.0, 0.2073], ["Ga", 0.6667, 0.3333, 0.2073], ["Ga", 0.8333, 0.6667, 0.2073], ["Ga", 0.8333, 0.1667, 0.2073], ["N", 0.1667, 0.6667, 0.2201], ["N", 0.3333, 1.0, 0.2201], ["N", 0.1667, 0.1667, 0.2201], ["N", 0.3333, 0.5, 0.2201], ["N", 0.5, 0.8333, 0.2201], ["N", 0.5, 0.3333, 0.2201], ["N", 0.6667, 0.6667, 0.2201], ["N", 0.8333, 1.0, 0.2201], ["N", 0.6667, 0.1667, 0.2201], ["N", 0.8333, 0.5, 0.2201], ["N", 0.0, 0.8333, 0.2201], ["N", 1.0, 0.3333, 0.2201], ["H", 0.3333, 1.0, 0.2404], ["H", 0.1667, 0.1667, 0.2404], ["H", 0.3333, 0.5, 0.2404], ["H", 0.5, 0.8333, 0.2404], ["H", 0.6667, 0.6667, 0.2404], ["H", 0.6667, 0.1667, 0.2404], ["H", 0.8333, 0.5, 0.2404], ["H", 0.0, 0.8333, 0.2404], ["H", 1.0, 0.3333, 0.2404], ["O", 0.6703, 0.3288, 0.5958], ["O", 0.6189, 0.3797, 0.9058], ["O", 0.3369, 0.3622, 0.9185], ["Zr", 0.3312, 0.342, 0.6245], ["O", 0.8563, 0.3276, 0.899], ["O", 0.8728, 0.4818, 0.7731], ["Ba", 0.7696, 0.0801, 0.6883], ["O", 0.1844, 0.1325, 0.7542], ["O", 0.3364, 0.8886, 0.8357], ["Ba", 0.0827, 0.0376, 0.8729], ["Zr", 0.1859, 0.8707, 0.8111], ["Zr", 0.5098, 0.6597, 0.7841], ["O", 0.2989, 0.6104, 0.7846], ["O", 0.3271, 0.6505, 0.9604], ["Ba", 0.3672, 0.7945, 0.7352], ["O", 0.5094, 0.3717, 0.6444], ["O", 0.5977, 0.8465, 0.7059], ["O", 0.4892, 0.0104, 0.9616], ["O", 0.1894, 0.1697, 0.6448], ["Ba", 0.0411, 0.939, 0.7182], ["O", 0.1504, 0.6709, 0.6443], ["O", 0.5498, 0.9989, 0.5961], ["O", 0.9188, 0.6103, 0.8871], ["O", 0.7402, 0.0611, 0.9191], ["O", 0.3251, 0.0129, 0.7229], ["Zr", 0.2997, 0.9525, 0.9431], ["Ba", 0.6964, 0.7701, 0.8601], ["O", 0.9372, 0.4516, 0.9632], ["Ba", 0.0654, 0.1306, 0.7983], ["O", 0.7238, 0.7282, 0.7756], ["O", 0.7866, 0.7282, 0.7184], ["O", 0.5151, 0.5028, 0.5981], ["O", 0.4629, 0.3846, 0.7128], ["O", 0.1437, 0.8331, 0.5964], ["Zr", 0.0047, 0.6898, 0.6232], ["O", 0.2341, 0.8707, 0.7718], ["Ba", 0.587, 0.9894, 0.8141], ["Zr", 0.2058, 0.1939, 0.9387], ["Ba", 0.3527, 0.0171, 0.626], ["Ba", 0.6582, 0.488, 0.7475], ["O", 0.6086, 0.9578, 0.8704], ["O", 0.2318, 0.0447, 0.9164], ["O", 0.0091, 0.5146, 0.5988], ["O", 0.4604, 0.5906, 0.8809], ["O", 0.0869, 0.6528, 0.81], ["O", 0.6742, 0.5029, 0.977], ["Zr", 0.6684, 0.4738, 0.6179], ["Zr", 0.3305, 0.078, 0.7607], ["O", 0.5941, 0.8886, 0.7682], ["O", 0.8267, 0.5337, 0.6438], ["Ba", 0.7837, 0.2087, 0.6236], ["O", 0.5354, 0.7437, 0.8218], ["O", 0.8286, 0.997, 0.6449], ["O", 0.3473, 0.2528, 0.8633], ["Ba", 0.8972, 0.6739, 0.9329], ["Zr", 0.8617, 0.989, 0.934], ["Ba", 0.2681, 0.3938, 0.7425], ["Zr", 0.7658, 0.4273, 0.8776], ["O", 0.3279, 0.6707, 0.5988], ["O", 0.5704, 0.0575, 0.6535], ["O", 0.6443, 0.4912, 0.8561], ["Zr", 0.7836, 0.1364, 0.8776], ["O", 0.0175, 0.8757, 0.8254], ["Zr", 0.7022, 0.8317, 0.7388], ["O", 0.2747, 0.0842, 0.803], ["Ba", 0.4227, 0.0405, 0.8764], ["O", 0.697, 0.2375, 0.8548], ["O", 0.3362, 0.8619, 0.9135], ["O", 0.7552, 0.2945, 0.7088], ["O", 0.3298, 0.1487, 0.9643], ["O", 0.9687, 0.0132, 0.5943], ["Ba", 0.1279, 0.4653, 0.9299], ["O", 0.1245, 0.5545, 0.7356], ["O", 0.1362, 0.808, 0.9631], ["O", 0.4668, 0.4606, 0.788], ["Ba", 0.7015, 0.2556, 0.941], ["O", 0.1788, 0.3568, 0.5992], ["Zr", 0.1632, 0.5095, 0.6261], ["Ba", 0.4958, 0.2986, 0.8179], ["O", 0.8262, 0.6525, 0.5971], ["O", 0.9051, 0.1002, 0.8544], ["Ba", 0.8365, 0.6288, 0.8089], ["Ba", 0.532, 0.8229, 0.6314], ["Zr", 0.4649, 0.4147, 0.8861], ["O", 0.0346, 0.1516, 0.9157], ["O", 0.3325, 0.5081, 0.6437], ["Ba", 0.9679, 0.502, 0.689], ["O", 0.0339, 0.3354, 0.7803], ["O", 0.1606, 0.3137, 0.9641], ["O", 0.0123, 0.3719, 0.6496], ["O", 0.5329, 0.1954, 0.7708], ["Ba", 0.5035, 0.206, 0.6905], ["Ba", 0.5083, 0.7832, 0.9238], ["Ba", 0.7763, 0.2185, 0.7552], ["O", 0.0182, 0.8516, 0.6451], ["Ba", 0.5479, 0.5939, 0.6873], ["O", 0.8357, 0.847, 0.9085], ["Ba", 0.2882, 0.6296, 0.8383], ["Zr", 0.078, 0.5308, 0.775], ["O", 0.4951, 0.6342, 0.7418], ["Zr", 0.0023, 0.0128, 0.6324], ["O", 0.7086, 0.859, 0.9623], ["O", 0.0135, 0.0123, 0.962], ["O", 0.8689, 0.0242, 0.7331], ["O", 0.337, 0.1999, 0.5967]]}, "definitions": "The barrier for holes is the channel's valence edge less the insulator's, and that for electrons is the insulator's conduction edge less the channel's. By our own rule, the glass's valence edge passes over one filled level for every 20 anions, which in oxides usually puts it 0.2 to 0.7 eV under the highest, and with nitrogen can put it further. Its conduction edge passes over up to as many empty levels that are spread over fewer than ten atoms.", "run_times": ["r²SCAN and HSE06 on the channel's crystal (4 atoms): 11 s on 16 vCPUs (Intel Xeon).", "melt, quench and vibrations of the glass with PET-MAD, 6 runs (96 atoms): 1,481 to 2,166 s each on 4 vCPUs (AMD EPYC).", "r²SCAN relaxation of the glass in the DFT code, 6 runs (96 atoms): 141 to 1,249 s each on 16 vCPUs (AMD EPYC, Intel Xeon).", "levels of the glass in the DFT code, once with HSE06 and twice with dielectric-dependent PBE0, 6 runs (96 atoms): 298 to 543 s each on 16 vCPUs (AMD EPYC, Intel Xeon).", "melt and quench of the insulator on the channel with PET-MAD, 10 runs (273 atoms): 632 to 1,555 s each on 16 vCPUs (AMD EPYC, Intel Xeon).", "r²SCAN relaxation of the stack in the DFT code, 10 runs (363 atoms): 518 to 1,378 s each on 16 vCPUs (AMD EPYC, Intel Xeon)."]}